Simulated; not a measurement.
{"formula": "Ba3FeSbO7", "space_group": "I4mm", "property": "lattice thermal conductivity", "of": {"temperature_K": 300}, "method": {"name": "the phonons' Boltzmann equation with three-phonon, four-phonon and isotope scattering but none by spins, and wave-like tunnelling between branches, on forces from r²SCAN+U", "program": "The DFT code, phono3py 4.13 and FourPhonon 1.3, with our own scripts for the force constants", "known_error": "In our test of r²SCAN near 300 K on 44 crystals that are bonded in three dimensions, it lay typically 13% above single crystals' measured values and 50% above polycrystals', and one in ten was off by a factor of 2. None of those was a metal or a magnet, or held hydrogen."}, "notes": ["The crystal is taken as perfectly ordered, and any mixing of its elements on one kind of site, as in a solid solution, would usually lower the conductivity, and greatly if their masses differ widely.", "The conductivity is a mean over directions, for the perfect lattice as it is at 0 K, whether or not that survives to this temperature.", "The force constants were fitted to the forces in 58 randomly displaced supercells, with Born charges found by perturbation theory with PBEsol+U, on the crystal as relaxed in that, with a U of 3.5 eV on Fe.", "The strongest bonds set the cubic forces' share, which says little of a loosely held atom.", "The carriers' medians are weighted by the heat that each mode carries, and that of the free path needn't be the product of the other two. These medians follow whichever modes still carry the heat, so more scattering can raise them.", "The carriers' speed along a direction is only its part that way, and the figures that name no direction are of the mean.", "Branches are counted from the lowest at each wavevector.", "The phonons' mesh has 726 wavevectors, and a listed mode's share of the heat is that of all its equivalent wavevectors together. The modes nearest Γ also stand for the longer waves that the mesh misses, so their shares, and those of the lowest frequencies, depend on the mesh.", "Tunnelling between branches is in the conductivity, and is left out of the shares of the heat and of the medians.", "An element's sites are numbered in the order in which the structure lists them.", "The heat capacity and the diffusivity too are the vibrations' alone.", "Wavevectors q are in the reciprocal axes of the conventional cell.", "The values leave out spin–orbit coupling.", "The remaining notes are on the crystal's structure and ground state.", "In our tests on oxides, the gap in r²SCAN with a U missed measured ones by 0.5 eV on average, and was about as often too wide as too narrow.", "r²SCAN+U can choose the wrong magnetic order, or give one to a crystal that really has none."], "structure": {"cell": {"a": 4.035, "c": 22.275}, "sites": [["Ba", "2a", 0, 0, 0], ["Ba", "2a", 0, 0, 0.1688], ["Ba", "2a", 0, 0, 0.37], ["Fe", "2a", 0, 0, 0.574], ["Sb", "2a", 0, 0, 0.777], ["O", "2a", 0, 0, 0.486], ["O", "2a", 0, 0, 0.6914], ["O", "2a", 0, 0, 0.8661], ["O", "4b", 0, 0.5, 0.0839], ["O", "4b", 0, 0.5, 0.2811]], "relaxed_in": "r²SCAN+U (U = 2.5 eV on Fe)", "starting_structure": "a calculated one, made by putting other elements into a structure from the Materials Project or the Crystallography Open Database and relaxing it with the learned potential PET-OMat"}, "values": {"conductivity_W_per_m_K": 5.2, "conductivity_by_axis_W_per_m_K": {"a": 6.6, "b": 6.6, "c": 2.3}, "isotopically_pure_conductivity_W_per_m_K": 5.2, "conductivity_in_100_nm_grains_W_per_m_K": 3.5, "conductivity_by_axis_within_one_100_nm_grain_W_per_m_K": {"a": 4.7, "b": 4.7, "c": 1.2}, "frequency_below_which_heat_is_carried_in_100_nm_grains_cm-1": {"50%": 77, "90%": 300}, "percent_of_heat_by_the_lowest_three_branches_in_100_nm_grains": 51, "lattice_thermal_diffusivity_mm2_per_s": 2.3, "isochoric_heat_capacity_MJ_per_m3_K": 2.29, "heat_carriers": {"median_free_path_nm": 33, "median_speed_km_per_s": 2.6, "median_lifetime_ps": 13, "percent_of_heat_capacity_that_carries_half_the_heat": 0.84}, "heat_carriers_along_the_best_direction": {"median_speed_km_per_s": 2.2, "median_lifetime_ps": 11, "percent_of_heat_capacity_that_carries_half_the_heat": 0.7}, "heat_carriers_along_the_worst_direction": {"median_speed_km_per_s": 2.2, "median_lifetime_ps": 38, "percent_of_heat_capacity_that_carries_half_the_heat": 0.05}, "frequency_below_which_heat_is_carried_cm-1": {"50%": 59, "90%": 242}, "percent_of_heat_by_frequency_cm-1": {"0 to 50": 44, "50 to 100": 32, "100 to 150": 5, "150 to 200": 5, "200 to 250": 4, "250 to 300": 3, "300 to 350": 4, "over 350": 3}, "percent_of_heat_by_branch": {"1": 22, "2": 21, "3": 22, "4": 4, "5": 4, "6": 2, "7 to 36": 24}, "modes_that_carry_the_most_heat": [{"branch": 3, "at": "q = (1/11, 0, 1/3)", "equivalent_wavevectors": 8, "frequency_cm-1": 47, "speed_km_per_s": 5.0, "lifetime_ps": 27, "percent_of_heat": 5.9}, {"branch": 3, "at": "q = (1/11, 0, 0)", "equivalent_wavevectors": 4, "frequency_cm-1": 42, "speed_km_per_s": 5.3, "lifetime_ps": 25, "percent_of_heat": 4.0}, {"branch": 1, "at": "q = (1/11, 0, 0)", "equivalent_wavevectors": 4, "frequency_cm-1": 21, "speed_km_per_s": 2.9, "lifetime_ps": 80, "percent_of_heat": 3.9}, {"branch": 2, "at": "q = (1/11, 0, 1/3)", "equivalent_wavevectors": 8, "frequency_cm-1": 30, "speed_km_per_s": 3.3, "lifetime_ps": 38, "percent_of_heat": 3.6}, {"branch": 2, "at": "q = (1/11, 0, 0)", "equivalent_wavevectors": 4, "frequency_cm-1": 27, "speed_km_per_s": 3.5, "lifetime_ps": 38, "percent_of_heat": 2.5}, {"branch": 3, "at": "q = (1/11, 1/11, 1/3)", "equivalent_wavevectors": 8, "frequency_cm-1": 64, "speed_km_per_s": 4.4, "lifetime_ps": 16, "percent_of_heat": 2.3}, {"branch": 3, "at": "q = (0, 0, 1/3)", "equivalent_wavevectors": 2, "frequency_cm-1": 22, "speed_km_per_s": 4.3, "lifetime_ps": 79, "percent_of_heat": 2.3}, {"branch": 3, "at": "q = (1/11, 1/11, 0)", "equivalent_wavevectors": 4, "frequency_cm-1": 61, "speed_km_per_s": 5.2, "lifetime_ps": 18, "percent_of_heat": 2.1}], "heat_capacity_weighted_anharmonic_linewidth_percent_of_frequency": 2.5, "cubic_forces_at_classical_thermal_displacements_percent_of_harmonic": 16, "four_phonon_percent_of_heat_carrying_phonons_scattering": 7, "tunnelling_percent_of_conductivity": 7}, "ground_state": {"method": "r²SCAN+U", "program": "dft", "energy_above_hull_meV_per_atom": 2, "magnetic_order": "antiferromagnetic"}, "notes_on_the_results": {"notes": ["The forces are those of the antiferromagnetic state that was calculated, at 0 K. Its spins then have less symmetry than the crystal, so the fit averages the force constants over their domains, and misses the harmonic forces by 0.9%. Heat that the spins carry is left out, and so is their scattering of phonons. That scattering would lower the lattice's part, above all where the spins are disordered. In our test at 300 K, MnF₂, MnO and MnTe, and NiO and Fe₂O₃ with a U, came out at 0.7 to 1.4 times their measured conductivities, but Cr₂O₃ at 3.4 times.", "The conductivity would be 8% higher without four-phonon scattering, and 1% lower in the relaxation-time approximation.", "Our own correction for the longest sound waves, which phono3py's mesh samples poorly, gives 12% of the conductivity.", "The grains' walls are taken to scatter every phonon. The conductivity in grains includes 0.34 W/(m K) of tunnelling, which was calculated again with the walls' scattering added to the modes' widths. The values by axis within one grain include tunnelling.", "Tunnelling isn't calculated again for the mean values without four-phonon scattering and with one isotope of each element, but is held at 0.34 W/(m K).", "By the fitted force constants, the lowest optical mode at Γ is 64 cm⁻¹, moving the atoms mostly perpendicular to c, with 63% of its kinetic energy on Ba (30% on Ba3 and 28% on Ba1), 15% on Sb and 13% on O; and the lowest mode of the waves that double the cell, at the zone-boundary point q = (0, 0, 1), is 33 cm⁻¹, moving the atoms mostly perpendicular to c, with 55% of its kinetic energy on Ba (27% on Ba2 and 16% on Ba3), 20% on Sb and 17% on O. Under 40 cm⁻¹ the fit can be off by tens of cm⁻¹, and can hide a weak instability. A mode can be low because its atoms are heavy, so these shares needn't show which atom is held most loosely.", "A separate calculation of its harmonic spectrum, by frozen waves, found no imaginary mode at its own wavevectors."]}, "run_times": {"this_property": ["Drawing of randomly displaced supercells: 2 s on 4 vCPUs (Intel Xeon).", "r²SCAN+U single point, 62 runs (spin-polarised): from 22 s (72 atoms, 2×2×2 k-mesh) to 1.7 min (120 atoms, 2×2×2 k-mesh) on 16 vCPUs (AMD EPYC), summing to 54 min.", "PBEsol+U single point (24 atoms, 32 k-points, spin-polarised): 21 s on 4 vCPUs (AMD EPYC).", "PBEsol+U single point (24 atoms, 128 k-points, spin-polarised): 15 s on 16 vCPUs (AMD EPYC).", "PBEsol+U relaxation (24 atoms, 32 k-points, spin-polarised, 7 steps): 23 s on 16 vCPUs (AMD EPYC).", "PBEsol+U single point with band energies, 2 runs (24 atoms, 128 k-points, spin-polarised): 27 s (bands at 30 k-points) and 38 s (bands at 49 k-points) on 16 vCPUs (AMD EPYC).", "PBEsol+U DFPT permittivity and Born charges with their ground state (24 atoms, 64 k-points, further k-points of its own for the field's response, spin-polarised): 56 s on 16 vCPUs (AMD EPYC).", "phono3py and FourPhonon, phonon Boltzmann transport with three-phonon scattering and randomly sampled four-phonon processes, after a fit of force constants to given forces (12 atoms, 726 three-phonon q-points): 5.0 min on 16 vCPUs (AMD EPYC).", "Together these used 16 vCPU-hours."]}}